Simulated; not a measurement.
{"material": "perovskite SrZrO₃, as a (111) film at 0% biaxial strain", "wanted": "its permittivity, soft modes and gap, as a capacitor's dielectric", "series": ["perovskite SrMO₃, as a (111) film at 0% biaxial strain: M changes", "perovskite SrZrO₃, as a (hkl) film at 0% biaxial strain: the film's plane changes", "perovskite SrZrO₃, as a (111) film under biaxial strain: the strain changes", "perovskite AZrO₃, as a (111) film at 0% biaxial strain: A changes"], "method": "Plane-wave PAW DFT in VASP 6.6.1 (a patched build, r10), at 0 K and without spin, in a neutral periodic cell, Sr₄Zr₄O₁₂. It has a cutoff of 600 eV, mostly the GW potentials, a correction for Pulay stress, and 16 k-points, moved a quarter of a step off Γ. The learned potential PET-MAD searched for distortions from 33 shaken starts, and PBEsol relaxed its lowest 2 minima and went on from the lowest. Each functional relaxed the atoms and the lattice itself, and went on downhill wherever a vibration at Γ was unstable, alone or with a strain, whose stiffness was taken from the learned potential. So only distortions with this cell's period were tried. The film is a bulk cell with no surfaces, which can stretch and shear out of its plane. Its strain is counted from the stress-free cell's lattice in the same functional, made cubic at its own volume, and is positive in tension. Force constants are by central differences: along all 57 directions in PBEsol, and along the soft and polar ones (11 in r²SCAN+rVV10 and 11 in the LDA) in the others, with PBEsol's between the rest. Optical permittivities and Born charges are by perturbation theory, which VASP doesn't have for meta-GGAs. So each permittivity that is labelled r²SCAN+rVV10 has that functional's structure and forces, but PBEsol's optical part and Born charges on that structure. For fields of 1 MV/cm, the atoms are relaxed at fixed strain under the field's forces on their zero-field Born charges, with the symmetry that the field leaves. Gaps are on a finer mesh through Γ. A hybrid's is for the r²SCAN+rVV10 structure, as PBEsol's gap there plus the hybrid's change from it on a coarse mesh. The dielectric-dependent hybrid is PBE0 with its share of exact exchange set to 1 over PBEsol's mean optical permittivity there.", "definitions": "Permittivities are relative and at fixed strain, for one domain with classical ions at 0 K, and have no part from moving walls, hopping defects or carriers. a, b and c are the conventional axes of the ideal perovskite structure, as this cell deforms them. Where it shears them, values along a, b and c are along the three perpendicular directions that lie nearest to them. A mean is a third of the trace. A numerical range is for every force constant being 0.1 eV/Å² stiffer or softer, and a permittivity is given as over a value where a direction that carries a dipole is too flat to resolve. The permittivity between two fields is the change in electric displacement over the change in field, each applied to the relaxed cell. An axis's soft mode is the lowest transverse vibration that gives at least a tenth of the ions' permittivity along it, or else the one that gives most. Where several give about a tenth, a slight change in the forces can change which that is. Even with no strain, a film's plane can split equal vibrations, and so their share. Vibrations within 5 per cm of each other count as one. A negative frequency is an imaginary one. A polar distortion is one that allows a polarisation which the ions on their ideal sites wouldn't, and may be only a dopant's off-centring. Shifts are from the nearest ideal sites, less the anions' mean shift. Their polarisation has no part from the electrons, and includes that of the atoms that move around a dopant or vacancy, which isn't ferroelectricity. Space groups hold within 0.012 Å, and coordinations are Hoppe's effective ones. A cell's framework is the bonds of the cations on Zr's sites, up to 1.3 times each one's mean length. The cell counts as its phase while it keeps most of the ideal framework's bonds, gains few others, and keeps roughly its shape, so it may be tilted, distorted, or rebuilt around a dopant.", "known_errors": ["Against measurements, where the first method is judged by marks that were set beforehand. In these checks alone, a cell with any polar distortion counts as having a 1/ε of 0, since none of the measured crystals is ferroelectric.", "1/ε of zirconates, hafnates, scandates and like perovskites at room temperature, in r²SCAN+rVV10, PBEsol and the LDA: 22 values are off by a mean 10%, 13% and 11%, or with signs −2.5%, −8% and −2.3% (mark 20%). That passes.", "1/ε between undoped oxides or their axes, in r²SCAN+rVV10, PBEsol and the LDA: 20 changes are off by 23%, 24% and 26% of their mean size (mark 50%); the sign is right in 20, 20 and 20 of 20 (mark 80%). That passes. Scored again afterwards, with each polar cell's own permittivity: 20 changes are off by 24%, 26% and 26% of their mean size; the sign is right in 20, 19 and 20 of 20.", "Anatase's soft mode under strain, with no measurement on strained rutile, in r²SCAN+rVV10, PBEsol and the LDA: 3 changes are off by 113%, 121% and 62% of their mean size (mark 50%); the sign is right in 3, 3 and 3 of 3 (mark 100%). That misses.", "The permittivity in a field has no check against measurements for such oxides.", "Undoped oxides' soft modes at room temperature, in r²SCAN+rVV10, PBEsol and the LDA: 11 values are off by a mean 17%, 27% and 15%, or with signs −14%, −27% and −9% (mark 15%). That misses.", "Lattice constants from rutile to RuO₂, IrO₂ and SnO₂, in r²SCAN+rVV10, PBEsol and the LDA: 6 changes are off by 10%, 17% and 16% of their mean size (mark 20%); the sign is right in 6, 6 and 6 of 6 (mark 100%). That passes.", "Undoped oxides' lattice constants at room temperature, in r²SCAN+rVV10, PBEsol and the LDA: 12 values are off by a mean 0.2%, 0.3% and 1.2%, or with signs −0.2%, −0.3% and −1.2% (mark 0.5%). That passes.", "Undoped oxides' optical permittivity, which for the first method is PBEsol's on its structure, in r²SCAN+rVV10, PBEsol and the LDA: 7 values are off by a mean 15%, 16% and 15%, or with signs 15%, 16% and 15% (mark 10%). That misses.", "Undoped oxides' gaps, mostly optical ones, in HSE06, the dielectric-dependent hybrid, r²SCAN+rVV10, PBEsol and the LDA: 18 values are off by a mean 8%, 6%, 29%, 42% and 40%, or with signs −2.6%, 3.0%, −29%, −42% and −40% (mark 10%); 11 changes are off by 38%, 20%, 38%, 48% and 43% of their mean size (mark 50%); the sign is right in 10, 11, 10, 9 and 10 of 11 (mark 80%). That passes.", "A ferroelectric cell's permittivity is that of one frozen domain. So a dopant or strain that makes it more polar can lower it here, and yet raise it at room temperature, by bringing the Curie point nearer. No such permittivity has a check against measurements.", "A finer k-mesh moved a soft mode's force constant by up to 0.1 eV/Å² in rutile, anatase and SrTiO₃, which is about 3% of a permittivity of 100, and 30% of one of 1,000. Equivalent axes can differ by as much. Four cases were repeated whole on finer meshes, which moved their gaps by under 1%.", "In the first 63 repeats in Quantum ESPRESSO, with other potentials, PBEsol's 1/ε differed by a median 3%. Soft crystals differed more: KTaO₃'s permittivity was about 330 here and 2,500 there, and BaO's 109 and 75.", "The learned potential slightly favours polar forms. Of the first 135 cells that were searched again from another seed, two ended lower, by 1 and 4 meV per formula unit. "], "static_permittivity_normal_to_the_film": {"r²SCAN+rVV10": 35.6, "PBEsol": 38.9}, "static_permittivity_along_a_b_c": {"r²SCAN+rVV10": [33.8, 33.8, 35.8], "PBEsol": [36.5, 36.5, 39.7]}, "mean_static_permittivity": {"r²SCAN+rVV10": 34.5, "PBEsol": 37.6}, "principal_static_permittivities": {"r²SCAN+rVV10": [32.0, 35.6, 35.9], "PBEsol": [34.9, 38.1, 39.7]}, "optical_permittivity_along_a_b_c": {"PBEsol on the r²SCAN+rVV10 structure": [4.68, 4.68, 4.65], "PBEsol": [4.68, 4.68, 4.65]}, "normal to the film": {"static_permittivity's_numerical_range": {"r²SCAN+rVV10": [34.7, 36.5], "PBEsol": [37.8, 40.1]}, "permittivity_between_fields_of_±1_MV_per_cm": {"r²SCAN+rVV10": 35.9, "PBEsol": 38.8}, "polarisation_gained_in_each_field_uC_per_cm2": {"r²SCAN+rVV10": [3.09, 3.09], "PBEsol": [3.35, 3.35]}, "energy_stored_in_each_field_J_per_cm3": {"r²SCAN+rVV10": [1.56, 1.56], "PBEsol": [1.67, 1.67]}}, "soft_mode_along_a_b_c_per_cm": {"r²SCAN+rVV10": [145, 145, 117], "PBEsol": [141, 141, 112]}, "its_share_of_the_ions'_permittivity": {"PBEsol": [0.16, 0.16, 0.35]}, "the_cell's_lowest_and_highest_optical_vibration_per_cm": {"PBEsol": [94, 775]}, "gap_eV": {"r²SCAN+rVV10": 4.29, "PBEsol": 3.75, "HSE06": 5.35, "dielectric-dependent hybrid": 5.77}, "dielectric-dependent_hybrid's_share_of_exact_exchange": 0.214, "space_group": {"r²SCAN+rVV10": "Pnma", "PBEsol": "Pnma", "LDA": "Pnma"}, "a_b_c_A": {"r²SCAN+rVV10": [4.107, 4.107, 4.092], "PBEsol": [4.098, 4.098, 4.079]}, "angles_deg": {"r²SCAN+rVV10": [90.0, 90.0, 89.8], "PBEsol": [90.0, 90.0, 89.7]}, "volume_per_formula_unit_A3": {"r²SCAN+rVV10": 69.03, "PBEsol": 68.52}, "mean_polar_shift_of_Zr_along_a_b_c_A": {"r²SCAN+rVV10": [0.0, 0.0, 0.0], "PBEsol": [0.0, 0.0, 0.0]}, "mean_angle_at_the_anions_that_join_octahedra_deg": {"r²SCAN+rVV10": 155.7, "PBEsol": 155.1}, "as_a_film": {"normal_along_a_b_c": [0.58, 0.58, 0.58], "mean_stress_in_the_plane_GPa": {"r²SCAN+rVV10": 0.4, "PBEsol": 0.5}, "energy_over_the_stress-free_cell_meV_per_formula_unit": {"r²SCAN+rVV10": 0.5, "PBEsol": 0.7}}, "what_explains_them_in_r²SCAN+rVV10": {"by_element": {"Sr": {"mean_bond_A": 2.674, "shortest_bond_A": 2.513, "coordination": 7.8, "largest_shift_A": 0.18, "mean_PBEsol_born_charge_along_a_b_c_e": [2.51, 2.51, 2.45]}, "Zr": {"mean_bond_A": 2.098, "shortest_bond_A": 2.095, "coordination": 6.0, "largest_shift_A": 0.0, "mean_PBEsol_born_charge_along_a_b_c_e": [5.93, 5.93, 5.95]}, "O": {"largest_shift_A": 0.45, "mean_PBEsol_born_charge_along_a_b_c_e": [-2.82, -2.82, -2.8]}}, "framework's_bonds": {"ideal": 24, "lost": 0, "new": 0}, "valence_edge": {"over_the_mean_potential_at_the_oxygen_cores_eV": 121.47, "elements'_shares": {"O": 0.95}}, "conduction_edge": {"over_the_mean_potential_at_the_oxygen_cores_eV": 125.76, "elements'_shares": {"Zr": 0.85, "Sr": 0.08, "O": 0.07}}}, "changes": {"from": "perovskite SrZrO₃, stress-free", "1000 over the mean static permittivity": {"r²SCAN+rVV10": -0.1, "PBEsol": -0.2, "methods_agree_on_the_sign": "too close to tell"}, "the gap, in eV": {"r²SCAN+rVV10": -0.01, "PBEsol": -0.01, "HSE06": 0.0, "dielectric-dependent hybrid": 0.0, "methods_agree_on_the_sign": "too close to tell"}}, "r²SCAN+rVV10_structure": {"cell_A": [[4.114, 4.114, -0.016], [4.1, -4.1, 0.0], [-0.014, -0.014, -8.184]], "fractional_positions": {"Sr": "0.9702 0.0064 0.5000; 0.0298 0.9936 0.0000; 0.4702 0.4936 0.5000; 0.5298 0.5064 0.0000", "Zr": "0.0000 0.5000 0.7500; 0.0000 0.5000 0.2500; 0.5000 0.0000 0.7500; 0.5000 0.0000 0.2500", "O": "0.0184 0.5756 0.5000; 0.9816 0.4244 0.0000; 0.2147 0.2147 0.7102; 0.5184 0.9244 0.5000; 0.2147 0.2148 0.2898; 0.4816 0.0756 0.0000; 0.2853 0.7147 0.7898; 0.2853 0.7148 0.2102; 0.7147 0.2853 0.7102; 0.7853 0.7853 0.7898; 0.7147 0.2852 0.2898; 0.7853 0.7852 0.2102"}}, "run_times": ["a search with the learned potential PET-MAD, 2 runs (20 atoms): 70 to 75 s each on 16 vCPUs (AMD EPYC).", "PBEsol relaxation in VASP, 5 runs (20 atoms): 102 to 218 s each on 16 vCPUs (AMD EPYC, Intel Xeon).", "PBEsol forces on displaced atoms in VASP, 5 runs (20 atoms): 511 to 716 s each on 16 vCPUs (AMD EPYC, Intel Xeon).", "r²SCAN+rVV10 relaxation in VASP, 3 runs (20 atoms): 632 to 1,218 s each on 16 vCPUs (AMD EPYC).", "PBEsol permittivity and Born charges by perturbation theory in VASP, 3 runs (20 atoms): 563 to 1,261 s each on 16 vCPUs (AMD EPYC, Intel Xeon).", "r²SCAN+rVV10 forces on displaced atoms in VASP, 6 runs (20 atoms): 373 to 725 s each on 16 vCPUs (AMD EPYC, Intel Xeon).", "r²SCAN+rVV10 relaxation under constant forces in VASP (20 atoms): 728 s on 16 vCPUs (AMD EPYC).", "r²SCAN+rVV10 levels on a fine mesh in VASP (20 atoms): 315 s on 16 vCPUs (AMD EPYC).", "PBEsol relaxation under constant forces in VASP (20 atoms): 211 s on 16 vCPUs (AMD EPYC).", "PBEsol levels on a fine mesh in VASP, 3 runs (20 atoms): 143 to 223 s each on 16 vCPUs (AMD EPYC, Intel Xeon).", "LDA relaxation in VASP, 2 runs (20 atoms): 171 to 265 s each on 16 vCPUs (AMD EPYC).", "LDA forces on displaced atoms in VASP, 4 runs (20 atoms): 104 to 689 s each on 16 vCPUs (AMD EPYC, Intel Xeon).", "LDA permittivity and Born charges by perturbation theory in VASP (20 atoms): 518 s on 16 vCPUs (AMD EPYC).", "LDA relaxation under constant forces in VASP (20 atoms): 210 s on 16 vCPUs (AMD EPYC).", "LDA levels on a fine mesh in VASP (20 atoms): 195 s on 16 vCPUs (AMD EPYC).", "HSE06 single point in VASP, 2 runs (20 atoms): 350 to 479 s each on 32 vCPUs (AMD EPYC, Intel Xeon).", "dielectric-dependent hybrid single point in VASP (20 atoms): 443 s on 32 vCPUs (AMD EPYC)."]}